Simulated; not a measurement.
{"formula": "ZnInGaTe2Se2", "space_group": "C2", "property": "infrared spectrum", "method": {"name": "r²SCAN+rVV10, from the harmonic vibrations at Γ and the Born charges, with the response to a field in r²SCAN", "program": "dft", "known_error": "In our tests of r²SCAN on 200 measured infrared and Raman lines of 41 crystals, half of the frequencies were within 1.6% and nine in ten within 7%, soft ones worst, but no intensity was compared with a measurement."}, "notes": ["By symmetry, the optical modes are 8A + 10B, seen in both Raman and infrared spectra.", "Only a few kinds of bond are examined in naming a mode's motion, so it may also stretch others.", "The lines are at their harmonic, transverse frequencies. Stability away from Γ wasn't calculated. Intensities are areas, averaged over directions and for a mole of the formula as it's written. A relative one has the largest as 100. Brackets give the direction of the field that is absorbed. Only the main shares of the kinetic energy are given.", "The values leave out spin–orbit coupling.", "The remaining notes are on the crystal's structure and ground state.", "The gap in r²SCAN+rVV10 is typically 20 to 30% too narrow, by our tests.", "With spin–orbit coupling a gap in r²SCAN+rVV10 is usually too narrow, so it needn't be nearer the real one than the gap without."], "structure": {"cell": {"a": 8.259, "b": 11.351, "c": 5.954, "beta": 133.82}, "sites": [["Zn", "2a", 0, 0, 0], ["In", "2a", 0, 0.503, 0], ["Ga", "2b", 0, 0.7655, 0.5], ["Te", "4c", 0.2184, 0.1463, 0.4764], ["Se", "4c", 0.2372, 0.8701, 0.9943]], "relaxed_in": "r²SCAN+rVV10", "starting_structure": "a calculated one from the Open Quantum Materials Database"}, "values": {"infrared_active_lines": 18, "strongest_line_cm-1": 198, "its_intensity_km_per_mol": 234, "total_intensity_km_per_mol": 1186, "highest_polar_longitudinal_frequency_cm-1": 250, "lines": [{"frequency_cm-1": 58, "symmetry": "B (⊥ b)", "relative_intensity": 1, "raman_active": true, "kinetic_energy": "Te 49%, In 24%"}, {"frequency_cm-1": 69, "symmetry": "B (⊥ b)", "relative_intensity": 7, "raman_active": true, "kinetic_energy": "Se 46%, In 17%, Te 16%"}, {"frequency_cm-1": 71, "symmetry": "A (∥ b)", "relative_intensity": 2, "raman_active": true, "kinetic_energy": "In 35%, Te 29%, Zn 26%"}, {"frequency_cm-1": 77, "symmetry": "B (⊥ b)", "relative_intensity": 1, "raman_active": true, "kinetic_energy": "Te 53%, Zn 17%"}, {"frequency_cm-1": 86, "symmetry": "B (⊥ b)", "relative_intensity": 0, "raman_active": true, "kinetic_energy": "Se 43%, Zn 29%, In 17%"}, {"frequency_cm-1": 101, "symmetry": "A (∥ b)", "relative_intensity": 6, "raman_active": true, "kinetic_energy": "Te 74%, Ga 21%"}, {"frequency_cm-1": 125, "symmetry": "A (∥ b)", "relative_intensity": 4, "raman_active": true, "kinetic_energy": "Se 77%"}, {"frequency_cm-1": 150, "symmetry": "A (∥ b)", "relative_intensity": 0, "raman_active": true, "kinetic_energy": "Te 61%, Se 30%"}, {"frequency_cm-1": 163, "symmetry": "A (∥ b)", "relative_intensity": 14, "raman_active": true, "kinetic_energy": "Te 63%, Se 22%"}, {"frequency_cm-1": 164, "symmetry": "B (⊥ b)", "relative_intensity": 26, "raman_active": true, "kinetic_energy": "Zn 62%, Te 28%"}, {"frequency_cm-1": 173, "symmetry": "B (⊥ b)", "relative_intensity": 65, "raman_active": true, "kinetic_energy": "In 47%, Te 45%"}, {"frequency_cm-1": 186, "symmetry": "B (⊥ b)", "relative_intensity": 15, "raman_active": true, "kinetic_energy": "Zn 44%, Se 38%", "motion": "stretches Zn–Se"}, {"frequency_cm-1": 196, "symmetry": "A (∥ b)", "relative_intensity": 74, "raman_active": true, "kinetic_energy": "Zn 35%, Se 31%, In 27%"}, {"frequency_cm-1": 198, "symmetry": "B (⊥ b)", "relative_intensity": 100, "raman_active": true, "kinetic_energy": "Se 61%, In 27%"}, {"frequency_cm-1": 203, "symmetry": "A (∥ b)", "relative_intensity": 67, "raman_active": true, "kinetic_energy": "Ga 46%, Se 44%", "motion": "stretches Ga–Se"}, {"frequency_cm-1": 209, "symmetry": "A (∥ b)", "relative_intensity": 7, "raman_active": true, "kinetic_energy": "Se 58%, Zn 17%"}, {"frequency_cm-1": 220, "symmetry": "B (⊥ b)", "relative_intensity": 57, "raman_active": true, "kinetic_energy": "Ga 74%, Te 25%"}, {"frequency_cm-1": 237, "symmetry": "B (⊥ b)", "relative_intensity": 62, "raman_active": true, "kinetic_energy": "Ga 59%, Se 41%", "motion": "stretches Ga–Se"}]}, "ground_state": {"method": "r²SCAN+rVV10", "program": "dft", "energy_above_hull_meV_per_atom": 28, "magnetic_order": "none"}, "notes_on_the_results": {"notes": ["The Born charges, as means over directions and each element's atoms, are 2.10 for Zn, 2.82 for In, 2.56 for Ga, −1.63 for Te and −2.12 for Se. A line's dipole needn't follow from the mean Born charges, since their principal values run from −2.10 to −0.75 for Te and from −2.60 to −1.28 for Se."]}, "run_times": {"this_property": ["r²SCAN+rVV10 finite-difference Γ-point phonons with their ground state (7 atoms, 128 k-points): 1.7 min on 16 vCPUs (AMD EPYC).", "r²SCAN DFPT permittivity and Born charges with their ground state (7 atoms, 128 k-points, 432-point k-mesh for the density and further k-points of its own for the field's response): 72 s on 16 vCPUs (AMD EPYC).", "Together these used 46 vCPU-minutes."]}}